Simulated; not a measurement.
{"formula": "HfZr2IrAu2In3", "space_group": "Amm2", "property": "optical response and colour of a metal", "method": {"name": "r²SCAN", "program": "dft", "known_error": "In our tests on 21 metals, its reflectance near 633 nm missed the measured one by 4 percentage points in the median, but by 19 to 28 in copper, TiN and AuAl₂, and in an earlier test by 38 in VN."}, "notes": ["The spectrum is that of independent particles, without local fields or spin–orbit coupling. The free electrons' damping isn't calculated, but taken as 0.1 eV. The transitions between bands are smeared by 0.1 eV, and their lifetimes, which would smooth peaks and dips, are left out.", "A reflectance is a flat surface's at normal incidence, and the colour is that of its mirror reflection in daylight. They and ε are means over polarisations. The film is free-standing and has that mean ε, and the sunlight is AM1.5G. The sphere is far smaller than the wavelength, and a value for a range is a mean over photon energy. The dip is the lowest clear local minimum from 390 to 750 nm, and its place is only rough.", "r²SCAN puts the filled d bands of Au too high, so any transitions from them begin too low, in a true metal by some tenths of an eV.", "The lowest plasmon is taken as the first energy at which ε₁ rises through zero with an ε₂ under 2, or under 5 if that zero is sharp. The strongest peak of energy loss can lie far higher. Over 8 eV ε₁ often grazes zero, so the plasmon can be many eV wide, and another zero could have counted. Its energy hasn't been tested against measurement."], "structure": {"cell": {"a": 4.087, "b": 12.351, "c": 7.178}, "sites": [["Hf", "2a", 0, 0, 0], ["Zr", "4d", 0, 0.1991, 0.4067], ["Ir", "2a", 0, 0, 0.6109], ["Au", "4e", 0.5, 0.1639, 0.104], ["In", "2b", 0.5, 0, 0.3541], ["In", "4e", 0.5, 0.1289, 0.7312]], "relaxed_in": "r²SCAN", "starting_structure": "a calculated one from the Open Quantum Materials Database"}, "values": {"unscreened_plasma_energy_of_free_electrons_eV": 2.48, "least_unscreened_plasma_energy_over_polarisations_eV": 1.54, "polarisation_of_plasmon_and_onset": "along a", "lowest_plasmon_eV": 13.54, "interband_onset_eV": null, "reflectance_percent": {"450 nm": 45, "550 nm": 52, "633 nm": 53, "650 nm": 52}, "permittivity_at_633_nm": {"ε1": 6.6, "ε2": 25}, "dip_in_reflectance": {"wavelength_nm": 410, "reflectance_percent": 42}, "interband_ε2": {"0.5 eV": 46, "0.75 eV": 38, "1 eV": 26, "1.25 eV": 24, "1.5 eV": 24, "2 eV": 26, "3 eV": 12, "5 eV": 9.7}, "colour_CIELAB": {"L*": 78, "a*": 0, "b*": 8, "C*": 8}, "sunlight_absorbed_by_an_opaque_piece_percent": 47, "daylight_through_a_10_nm_film_percent": 22, "width_of_hyperbolic_range_eV": 0.0, "absorption_of_a_small_sphere_in_water_um2_per_um3": {"400 to 700 nm": 14, "700 to 1350 nm": 5.1}, "mean_interband_ε2_from_800_to_2500_nm": 30}, "ground_state": {"method": "r²SCAN", "program": "dft", "energy_above_hull_meV_per_atom": 84, "magnetic_order": "none"}, "notes_on_the_results": {"notes": ["The free electrons' plasma energy is 2.48 eV (3.7 along a, 1.5 along b and 1.6 along c). The plasmon is given for light polarised along a, where the crystal conducts best. That polarisation's ε₁ first rises through zero at 1.08 eV, but with an ε₂ of 19 that is too damped to count as a plasmon. The lowest zero that is sharp, or has little loss, is the plasmon at 13.54 eV.", "For light polarised along a, the ε₂ of the transitions between bands is already over 1 at 0.3 eV, the lowest energy that is looked at, so no onset is given. A clear window, in which it stays under 1 just above the plasmon, is looked for only where the plasmon lies under 5 eV.", "At 633 nm, by axis, ε is 5.0 + 15i along a, 9.6 + 29i along b and 5.2 + 33i along c. Depending on the polarisation, it reflects 44% along a, 56% along b and 59% along c, a contrast of 15 points.", "The absorption of a small sphere of it in water has no strong, clear peak between 0.5 and 5 eV, but rises to 53 μm² per μm³ by 5 eV. The sphere's plasmon needs ε₁ near −3.5 and a small ε₂.", "From 0.3 eV, the lowest energy that is looked at, to 1.08 eV, ε₁ is negative for one polarisation and positive for another, and that is the widest of several such stretches. But to count as hyperbolic it has to be larger in size than ε₂ in both, and no such range is 0.05 eV wide. Within that stretch it comes nearest at 0.88 eV, where ε is −13 + 25i along a, 18 + 34i along b and 9.5 + 36i along c."]}, "run_times": {"this_property": ["r²SCAN single point with independent-particle optics (9 atoms, 324 k-points, 146 bands, k·p interpolation between the k-points): 2.3 min on 4 vCPUs (AMD EPYC)."]}}